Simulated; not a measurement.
{"series": "Wurtzites with 6 Ge on cation sites and 2 cation vacancies, in a cell of 48 formula units, stress-free", "what_changes": "the host", "about": "These values are gathered from the members' own records, and the series may have further members that aren't given here. A pair of members is compared in the methods that have both. The methods disagree on it if two put it in opposite orders, each by more than any stated margin, and it's otherwise too close to tell if one is within that margin. Signs are counted likewise. A percentage is null where the mean size is within the margin. Agreement between methods doesn't show that they're right.", "quantities": [{"quantity": "the rock salt phase's energy over the wurtzite phase's, in meV per formula unit", "methods_and_checks": ["DFT, from structures that the learned potential PET-MAD proposed. Each semilocal functional has its own relaxations, and any other method is a single point on those of r²SCAN+rVV10. Rock salt's cations are always quasi-random. The nearest checks against measurements follow, for r²SCAN+rVV10. The dopant's share past which rock salt is lower than wurtzite, against where it first appears in films: 33% off on 4 values (mark 25%). This missed our marks. It's 49% against 35 to 40% in AlScN, 37% against 58% in ZnMgO, and 19% against 30% in AlCrN."], "members": [{"member": "AlN", "r²SCAN+rVV10": 335.9, "r²SCAN": 378.8, "PBEsol": 246.5, "LDA": 233.6, "HSE06": 336.2}, {"member": "GaN", "r²SCAN+rVV10": 772.2, "r²SCAN": 824.4, "PBEsol": 728.3, "LDA": 742.4, "HSE06": 834.2}, {"member": "Al0.75Sc0.25N", "r²SCAN+rVV10": 182.0, "r²SCAN": 227.3, "PBEsol": 104.6, "LDA": 84.3, "HSE06": 198.7}, {"member": "Al0.67Sc0.33N", "r²SCAN+rVV10": 127.0, "r²SCAN": 173.5, "PBEsol": 60.7, "LDA": 37.3, "HSE06": 149.6}], "agreement": {"margin": 2.0, "all methods": {"on_each_member's_sign": {"agree": 4, "disagree": 0}, "on_each_pair's_order": {"agree": 6, "disagree": 0}}, "r²SCAN against r²SCAN+rVV10": {"on_each_member's_sign": {"agree": 4, "disagree": 0}, "on_each_pair's_order": {"agree": 6, "disagree": 0}, "mean_difference": 46.7, "mean_absolute_difference_as_percent_of_the_mean_size": 13.2, "mean_absolute_difference_in_changes_between_members_as_percent_of_their_mean_size": 1.4}, "PBEsol against r²SCAN+rVV10": {"on_each_member's_sign": {"agree": 4, "disagree": 0}, "on_each_pair's_order": {"agree": 6, "disagree": 0}, "mean_difference": -69.3, "mean_absolute_difference_as_percent_of_the_mean_size": 19.5, "mean_absolute_difference_in_changes_between_members_as_percent_of_their_mean_size": 7.1}, "LDA against r²SCAN+rVV10": {"on_each_member's_sign": {"agree": 4, "disagree": 0}, "on_each_pair's_order": {"agree": 6, "disagree": 0}, "mean_difference": -79.9, "mean_absolute_difference_as_percent_of_the_mean_size": 22.5, "mean_absolute_difference_in_changes_between_members_as_percent_of_their_mean_size": 10.8}, "HSE06 against r²SCAN+rVV10": {"on_each_member's_sign": {"agree": 4, "disagree": 0}, "on_each_pair's_order": {"agree": 6, "disagree": 0}, "mean_difference": 25.4, "mean_absolute_difference_as_percent_of_the_mean_size": 7.2, "mean_absolute_difference_in_changes_between_members_as_percent_of_their_mean_size": 9.1}}}, {"quantity": "the wurtzite phase's gap, in eV", "methods_and_checks": ["DFT, from structures that the learned potential PET-MAD proposed. Each semilocal functional has its own relaxations, and any other method is a single point on those of r²SCAN+rVV10. The gap counts a defect's level. The nearest checks against measurements follow. The HSE06 gap, against AlScN, AlBN, AlYN and ZnMgO films: 12% off on 13 values (mark 10%); the changes are 39% off; 7 of 8 go the right way. This missed our marks."], "members": [{"member": "AlN", "r²SCAN+rVV10": 2.79, "r²SCAN": 2.79, "PBEsol": 2.19, "LDA": 2.42, "HSE06": 3.64}, {"member": "GaN", "r²SCAN+rVV10": 1.24, "r²SCAN": 1.23, "PBEsol": 0.79, "LDA": 0.99, "HSE06": 2.17}, {"member": "Al0.75Sc0.25N", "r²SCAN+rVV10": 2.92, "r²SCAN": 2.91, "PBEsol": 2.42, "LDA": 2.59, "HSE06": 3.72}, {"member": "Al0.67Sc0.33N", "r²SCAN+rVV10": 2.63, "r²SCAN": 2.65, "PBEsol": 2.2, "LDA": 2.26, "HSE06": 3.43}], "agreement": {"margin": 0.03, "all methods": {"on_each_member's_sign": {"agree": 4, "disagree": 0}, "on_each_pair's_order": {"agree": 5, "disagree": 0, "too_close_to_tell": 1}}, "r²SCAN against r²SCAN+rVV10": {"on_each_member's_sign": {"agree": 4, "disagree": 0}, "on_each_pair's_order": {"agree": 6, "disagree": 0}, "mean_difference": 0.0, "mean_absolute_difference_as_percent_of_the_mean_size": 0.4, "mean_absolute_difference_in_changes_between_members_as_percent_of_their_mean_size": 1.9}, "PBEsol against r²SCAN+rVV10": {"on_each_member's_sign": {"agree": 4, "disagree": 0}, "on_each_pair's_order": {"agree": 5, "disagree": 0, "too_close_to_tell": 1}, "mean_difference": -0.495, "mean_absolute_difference_as_percent_of_the_mean_size": 20.7, "mean_absolute_difference_in_changes_between_members_as_percent_of_their_mean_size": 10.8}, "LDA against r²SCAN+rVV10": {"on_each_member's_sign": {"agree": 4, "disagree": 0}, "on_each_pair's_order": {"agree": 6, "disagree": 0}, "mean_difference": -0.33, "mean_absolute_difference_as_percent_of_the_mean_size": 13.8, "mean_absolute_difference_in_changes_between_members_as_percent_of_their_mean_size": 7.7}, "HSE06 against r²SCAN+rVV10": {"on_each_member's_sign": {"agree": 4, "disagree": 0}, "on_each_pair's_order": {"agree": 6, "disagree": 0}, "mean_difference": 0.845, "mean_absolute_difference_as_percent_of_the_mean_size": 35.3, "mean_absolute_difference_in_changes_between_members_as_percent_of_their_mean_size": 8.5}}}, {"quantity": "the barrier to uniform reversal by the layered hexagonal structure, in meV per formula unit", "methods_and_checks": ["DFT, from structures that the learned potential PET-MAD proposed. Each semilocal functional has its own relaxations, and any other method is a single point on those of r²SCAN+rVV10. A barrier is its top over the starting state, so it leaves out the larger climb from any lower structure on the way. Barriers have no measured values. The nearest checks against measurements follow, for r²SCAN+rVV10. The steepest slope of a uniform reversal's energy against its polarisation, in stress-free cells, against alloy films' coercive fields: 4.0 times as large on 9 values (mark 50%). This missed our marks. In clamped AlScN it's 6 times. Films switch by nuclei and moving walls. That slope's relative changes, against those of coercive fields: the changes are 39% off; 12 of 14 go the right way. This met our marks."], "members": [{"member": "AlN", "r²SCAN+rVV10": 226.5, "r²SCAN": 236.9, "PBEsol": 193.1, "LDA": 191.6, "HSE06": 225.2}, {"member": "GaN", "r²SCAN+rVV10": 424.0, "r²SCAN": 429.8, "PBEsol": 401.4, "LDA": 415.3, "HSE06": 425.5}, {"member": "Al0.75Sc0.25N", "r²SCAN+rVV10": 154.7, "r²SCAN": 164.8, "PBEsol": 118.5, "LDA": 113.3, "HSE06": 154.8}, {"member": "Al0.67Sc0.33N", "r²SCAN+rVV10": 112.0, "r²SCAN": 122.8, "PBEsol": 78.3, "LDA": 71.4, "HSE06": 113.2}], "agreement": {"margin": 2.0, "all methods": {"on_each_member's_sign": {"agree": 4, "disagree": 0}, "on_each_pair's_order": {"agree": 6, "disagree": 0}}, "r²SCAN against r²SCAN+rVV10": {"on_each_member's_sign": {"agree": 4, "disagree": 0}, "on_each_pair's_order": {"agree": 6, "disagree": 0}, "mean_difference": 9.28, "mean_absolute_difference_as_percent_of_the_mean_size": 4.0, "mean_absolute_difference_in_changes_between_members_as_percent_of_their_mean_size": 1.5}, "PBEsol against r²SCAN+rVV10": {"on_each_member's_sign": {"agree": 4, "disagree": 0}, "on_each_pair's_order": {"agree": 6, "disagree": 0}, "mean_difference": -31.5, "mean_absolute_difference_as_percent_of_the_mean_size": 13.7, "mean_absolute_difference_in_changes_between_members_as_percent_of_their_mean_size": 4.1}, "LDA against r²SCAN+rVV10": {"on_each_member's_sign": {"agree": 4, "disagree": 0}, "on_each_pair's_order": {"agree": 6, "disagree": 0}, "mean_difference": -31.4, "mean_absolute_difference_as_percent_of_the_mean_size": 13.7, "mean_absolute_difference_in_changes_between_members_as_percent_of_their_mean_size": 10.3}, "HSE06 against r²SCAN+rVV10": {"on_each_member's_sign": {"agree": 4, "disagree": 0}, "on_each_pair's_order": {"agree": 6, "disagree": 0}, "mean_difference": 0.375, "mean_absolute_difference_as_percent_of_the_mean_size": 0.4, "mean_absolute_difference_in_changes_between_members_as_percent_of_their_mean_size": 0.9}}}, {"quantity": "the barrier on the lowest free path found, in meV per formula unit", "methods_and_checks": ["DFT, from structures that the learned potential PET-MAD proposed. Each semilocal functional has its own relaxations, and any other method is a single point on those of r²SCAN+rVV10. A barrier is its top over the starting state, so it leaves out the larger climb from any lower structure on the way. On a free path the rows of atoms needn't reverse in step, so its barrier depends on the cell's size. The main method is r²SCAN+rVV10. The other methods have only the saddle that is highest in the main one. Barriers have no measured values. The nearest checks against measurements follow, for r²SCAN+rVV10. The steepest slope of a uniform reversal's energy against its polarisation, in stress-free cells, against alloy films' coercive fields: 4.0 times as large on 9 values (mark 50%). This missed our marks. In clamped AlScN it's 6 times. Films switch by nuclei and moving walls. That slope's relative changes, against those of coercive fields: the changes are 39% off; 12 of 14 go the right way. This met our marks."], "members": [{"member": "AlN", "r²SCAN+rVV10": 83.9, "r²SCAN": 80.5, "PBEsol": 81.6, "LDA": 84.0, "HSE06": 80.1}, {"member": "GaN", "r²SCAN+rVV10": 107.9, "r²SCAN": 102.6, "PBEsol": 100.3, "LDA": 107.2, "HSE06": 99.4}, {"member": "Al0.75Sc0.25N", "r²SCAN+rVV10": 61.8, "r²SCAN": 60.1, "PBEsol": 57.9, "LDA": 59.9, "HSE06": 58.7}, {"member": "Al0.67Sc0.33N", "r²SCAN+rVV10": 49.5, "r²SCAN": 49.7, "PBEsol": 43.6, "LDA": 42.4, "HSE06": 47.4}], "agreement": {"margin": 2.0, "all methods": {"on_each_member's_sign": {"agree": 4, "disagree": 0}, "on_each_pair's_order": {"agree": 6, "disagree": 0}}, "r²SCAN against r²SCAN+rVV10": {"on_each_member's_sign": {"agree": 4, "disagree": 0}, "on_each_pair's_order": {"agree": 6, "disagree": 0}, "mean_difference": -2.55, "mean_absolute_difference_as_percent_of_the_mean_size": 3.5, "mean_absolute_difference_in_changes_between_members_as_percent_of_their_mean_size": 9.2}, "PBEsol against r²SCAN+rVV10": {"on_each_member's_sign": {"agree": 4, "disagree": 0}, "on_each_pair's_order": {"agree": 6, "disagree": 0}, "mean_difference": -4.93, "mean_absolute_difference_as_percent_of_the_mean_size": 6.5, "mean_absolute_difference_in_changes_between_members_as_percent_of_their_mean_size": 9.1}, "LDA against r²SCAN+rVV10": {"on_each_member's_sign": {"agree": 4, "disagree": 0}, "on_each_pair's_order": {"agree": 6, "disagree": 0}, "mean_difference": -2.4, "mean_absolute_difference_as_percent_of_the_mean_size": 3.2, "mean_absolute_difference_in_changes_between_members_as_percent_of_their_mean_size": 11.6}, "HSE06 against r²SCAN+rVV10": {"on_each_member's_sign": {"agree": 4, "disagree": 0}, "on_each_pair's_order": {"agree": 6, "disagree": 0}, "mean_difference": -4.38, "mean_absolute_difference_as_percent_of_the_mean_size": 5.8, "mean_absolute_difference_in_changes_between_members_as_percent_of_their_mean_size": 10.1}}}, {"quantity": "the polarisation that reverses by the layered hexagonal structure, in μC/cm²", "methods_and_checks": ["DFT, from structures that the learned potential PET-MAD proposed. Each semilocal functional has its own relaxations, and any other method is a single point on those of r²SCAN+rVV10. The nearest checks against measurements follow, for r²SCAN+rVV10. The polarisation, against the remanent one of AlScN, AlBN, AlYN, AlGdN, GaScN and ZnMgO films: 7% off on 15 values (mark 10%); the changes are 37% off; 6 of 6 go the right way. This met our marks."], "members": [{"member": "AlN", "r²SCAN+rVV10": 135.0, "r²SCAN": 134.7, "PBEsol": 133.8, "LDA": 135.9}, {"member": "GaN", "r²SCAN+rVV10": 134.8, "r²SCAN": 134.1, "PBEsol": 134.3, "LDA": 137.0}, {"member": "Al0.75Sc0.25N", "r²SCAN+rVV10": 112.8, "r²SCAN": 113.2, "PBEsol": 111.9, "LDA": 113.1}, {"member": "Al0.67Sc0.33N", "r²SCAN+rVV10": 107.7, "r²SCAN": 108.5, "PBEsol": 106.2, "LDA": 106.4}], "agreement": {"margin": 0.3, "all methods": {"on_each_member's_sign": {"agree": 4, "disagree": 0}, "on_each_pair's_order": {"agree": 5, "disagree": 1}}, "r²SCAN against r²SCAN+rVV10": {"on_each_member's_sign": {"agree": 4, "disagree": 0}, "on_each_pair's_order": {"agree": 5, "disagree": 0, "too_close_to_tell": 1}, "mean_difference": 0.05, "mean_absolute_difference_as_percent_of_the_mean_size": 0.4, "mean_absolute_difference_in_changes_between_members_as_percent_of_their_mean_size": 5.0}, "PBEsol against r²SCAN+rVV10": {"on_each_member's_sign": {"agree": 4, "disagree": 0}, "on_each_pair's_order": {"agree": 5, "disagree": 0, "too_close_to_tell": 1}, "mean_difference": -1.02, "mean_absolute_difference_as_percent_of_the_mean_size": 0.8, "mean_absolute_difference_in_changes_between_members_as_percent_of_their_mean_size": 3.2}, "LDA against r²SCAN+rVV10": {"on_each_member's_sign": {"agree": 4, "disagree": 0}, "on_each_pair's_order": {"agree": 5, "disagree": 0, "too_close_to_tell": 1}, "mean_difference": 0.525, "mean_absolute_difference_as_percent_of_the_mean_size": 1.0, "mean_absolute_difference_in_changes_between_members_as_percent_of_their_mean_size": 10.7}}}]}